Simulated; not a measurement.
{"formula": "MgScInTe3", "space_group": "Cmcm", "property": "effective masses", "method": {"name": "r²SCAN+rVV10 without spin–orbit coupling or phonons, as the bare bands' conductivity masses, averaged over each edge's carriers at 300 K", "program": "The DFT code and BoltzTraP2 26.3.1", "known_error": "In our tests against HSE06 with spin–orbit coupling, r²SCAN's mean masses were 8% off for the electrons of 12 semiconductors and 13% off for the holes of nine, which were mostly too light."}, "notes": ["A carrier's mass is the harmonic mean over directions.", "The distance to the next band is the least at one k-point, among the states within 0.1 eV of the edge.", "Spin–orbit coupling on its heavy atoms can change the masses markedly.", "Coordinates of k are in the reciprocal axes of the conventional cell.", "The remaining notes are on the crystal's structure and ground state.", "Without spin–orbit coupling, a narrow gap in r²SCAN+rVV10 of a compound of Sb, Te, Hg or Tl can be too wide as well as too narrow."], "structure": {"cell": {"a": 4.305, "b": 14.837, "c": 11.296}, "sites": [["Mg", "4c", 0, 0.4584, 0.25], ["Sc", "4a", 0, 0, 0], ["In", "4c", 0, 0.7505, 0.25], ["Te", "4c", 0, 0.0749, 0.25], ["Te", "8f", 0, 0.3652, 0.043]], "relaxed_in": "r²SCAN+rVV10", "starting_structure": "a calculated one from the Open Quantum Materials Database"}, "values": {"electron_mass_mₑ": 0.76, "electron_masses_by_direction_mₑ": {"along a": 0.54, "along b": 0.58, "along c": 2.5}, "electron_density_of_states_mass_mₑ": 2.4, "effective_density_of_conduction_states_at_300_K_per_cm3": 9.2e+19, "conduction_bottom_at": "zone-boundary point k = (0.5, 0.5, 0)", "distance_to_the_next_conduction_band_eV": 0.0, "hole_mass_mₑ": 0.55, "hole_masses_by_direction_mₑ": {"along b": 0.41, "along a": 0.48, "along c": 1.0}, "hole_density_of_states_mass_mₑ": 1.4, "effective_density_of_valence_states_at_300_K_per_cm3": 4e+19, "valence_top_at": "near k = (0, 0.45, 0.22)", "distance_to_the_next_valence_band_eV": 0.06}, "ground_state": {"method": "r²SCAN+rVV10", "program": "dft", "energy_above_hull_meV_per_atom": 79, "magnetic_order": "none"}, "run_times": {"this_property": ["r²SCAN+rVV10 single point with band energies, 6 runs (12 atoms, 24 k-points): from 10 s (bands at 40 k-points) to 40 s (bands at 320 k-points) on 16 vCPUs, summing to 2.1 min.", "r²SCAN+rVV10 single point with band energies (12 atoms, 24 k-points, bands at 1 k-point): 10 s on 4 vCPUs (AMD EPYC).", "BoltzTraP2, band interpolation and Boltzmann transport (12 atoms, 6 bands, 528 irreducible k-points): 22 s on 4 vCPUs (AMD EPYC).", "Together these used 36 vCPU-minutes."]}}